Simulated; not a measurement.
{"formula": "Ba3P2", "space_group": "Ia-3", "property": "band gap under pressure", "method": {"name": "r²SCAN+rVV10, from cells of slightly less and more volume with the shape and atoms relaxed, at 0 K", "program": "dft", "known_error": "In our tests of r²SCAN on nine mostly stiff crystals without moments, the gap's dE/d ln V was on average 1.0 eV from the measured one and its dE/dP 7 meV per GPa, though a soft crystal's error per GPa can be many times that."}, "notes": ["The remaining notes are on the crystal's structure and ground state.", "The gap in r²SCAN+rVV10 is typically 20 to 30% too narrow, by our tests."], "caution": "Some of these results are doubtful; see the notes after them.", "structure": {"cell": {"a": 14.978}, "sites": [["Ba", "48e", 0.0951, 0.1402, 0.6324], ["P", "8a", 0, 0, 0], ["P", "24d", 0.2913, 0, 0.25]], "relaxed_in": "r²SCAN+rVV10", "starting_structure": "a guess, made by putting other elements into another crystal's structure, and relaxing or resizing it with learned potentials"}, "values": {"gap_slope_with_pressure_meV_per_GPa": -4.9, "gap_slope_with_log_volume_eV": 0.14, "least_direct_gap_slope_with_log_volume_eV": 0.14, "hydrostatic_bulk_modulus_GPa": 28.4}, "ground_state": {"method": "r²SCAN+rVV10", "program": "dft", "energy_above_hull_meV_per_atom": 65, "band_gap_eV": 1.2, "magnetic_order": "none"}, "notes_on_the_results": {"notes": ["With 2% less and more volume (steps of 0.02 in ln V), and the shape and atoms relaxed, the pressure changes by +0.59 and −0.55 GPa, which is a bulk modulus of 28.4 GPa.", "The r²SCAN+rVV10 gap changes by −5 meV when squeezed and by +1 meV when stretched, so dE/d ln V is 0.14 eV and dE/dP is −4.9 meV per GPa. The two sides differ, so that slope is rough.", "The gap stays direct, so the least direct gap has nearly the same slope.", "A slope of under 1 eV in the volume is within the method's error, so even its sign is unsure.", "The remaining notes are on the crystal's structure and ground state.", "The crystal lies 65 meV per atom above another structure of this formula, one from the Materials Project in space group I-42d."]}, "run_times": {"this_property": ["r²SCAN+rVV10 relaxation in a fixed cell, 3 runs (40 atoms, 3×3×3 k-mesh): from 27 s to 30 s (both of those: 3 steps) on 16 vCPUs (Intel Xeon), summing to 86 s.", "r²SCAN+rVV10 single point with band energies, 3 runs (40 atoms, 2×2×2 k-mesh, bands at 18 k-points): 17 to 25 s each on 16 vCPUs, summing to 65 s.", "Together these used 40 vCPU-minutes."]}}